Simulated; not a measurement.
{"series": "dissociative adsorption, as the site changes (reaction: H₂O(g) → OH* + H*; crystal: Si; face: (001)-2×1; cover of the other sites: H)", "what_changes": "the site", "about": "These values are gathered from the members' own records, and the series may have further members that aren't given here. A pair of members is compared in the methods that have both. The methods disagree on it if two put it in opposite orders, each by more than any stated margin, and it's otherwise too close to tell if one is within that margin. Signs are counted likewise. A percentage is null where the mean size is within the margin. Agreement between methods doesn't show that they're right.", "quantities": [{"quantity": "the barrier from the lowest earlier minimum on the surface to the saddle, in eV", "methods_and_checks": [{"for": ["at neighbouring atoms of two dimers in one row (bare Si and bare Si)"], "about": "Plane-wave PAW DFT on slabs in the DFT code, with no zero-point terms. A learned potential proposed the structures, r²SCAN+rVV10 converged them, and any other method is a single point on those. This sort of step missed our check against measurements. Against 3 measured activation energies of hydrides' and HCl's sticking on Si(001) and Ge(001), with zero-point terms added and the lowest of our mechanisms for each, r²SCAN+rVV10 was off by 0.33 eV on average (98% of their mean size), and too low in each. On the same structures the error was 0.26 eV (77%) in HSE06-D3(BJ), 0.21 eV (62%) in rev-vdW-DF2, 0.19 eV (57%) in RPBE. An apparent activation energy of sticking is only a rough measure of the saddle's energy from the gas. RPBE has no dispersion term, so can put a state that dispersion binds, as it does a large adsorbed molecule, far too high. The methods' agreement is therefore also counted without it."}, {"for": ["at the two atoms of one dimer (bare Si and bare Si)"], "about": "Plane-wave PAW DFT on slabs in the DFT code, with no zero-point terms. A learned potential proposed the structures, r²SCAN+rVV10 converged them, and any other method is a single point on those. This sort of step missed our check against measurements. Against 3 measured activation energies of hydrides' and HCl's sticking on Si(001) and Ge(001), with zero-point terms added and the lowest of our mechanisms for each, r²SCAN+rVV10 was off by 0.33 eV on average (98% of their mean size), and too low in each. On the same structures the error was 0.26 eV (77%) in HSE06-D3(BJ), 0.21 eV (62%) in rev-vdW-DF2, 0.19 eV (57%) in RPBE. An apparent activation energy of sticking is only a rough measure of the saddle's energy from the gas. RPBE has no dispersion term, so can put a state that dispersion binds, as it does a large adsorbed molecule, far too high. The methods' agreement is therefore also counted without it. A value “on a cluster” is a hybrid's on the slab, corrected to the named method on a cluster that is cut from it, and so isn't independent of that hybrid's."}], "members": [{"member": "at neighbouring atoms of two dimers in one row (bare Si and bare Si)", "r²SCAN+rVV10": 0.04, "HSE06-D3(BJ)": 0.1, "rev-vdW-DF2": 0.05, "RPBE": 0.07, "ωB97M-V": 0.16}, {"member": "at the two atoms of one dimer (bare Si and bare Si)", "r²SCAN+rVV10": 0.21, "CCSD(T) on a cluster": 0.36, "HSE06-D3(BJ)": 0.29, "rev-vdW-DF2": 0.22, "RPBE": 0.26, "ωB97M-V on a cluster": 0.38}], "agreement": {"margin": 0.03, "all methods but RPBE and CCSD(T) on a cluster and ωB97M-V on a cluster": {"on_each_member's_sign": {"agree": 2, "disagree": 0}, "on_each_pair's_order": {"agree": 1, "disagree": 0}}, "all methods": {"on_each_member's_sign": {"agree": 2, "disagree": 0}, "on_each_pair's_order": {"agree": 1, "disagree": 0}}, "HSE06-D3(BJ) against r²SCAN+rVV10": {"on_each_member's_sign": {"agree": 2, "disagree": 0}, "on_each_pair's_order": {"agree": 1, "disagree": 0}, "mean_difference": 0.07, "mean_absolute_difference_as_percent_of_the_mean_size": 56.0, "mean_absolute_difference_in_changes_between_members_as_percent_of_their_mean_size": 11.8}, "rev-vdW-DF2 against r²SCAN+rVV10": {"on_each_member's_sign": {"agree": 2, "disagree": 0}, "on_each_pair's_order": {"agree": 1, "disagree": 0}, "mean_difference": 0.01, "mean_absolute_difference_as_percent_of_the_mean_size": 8.0, "mean_absolute_difference_in_changes_between_members_as_percent_of_their_mean_size": 0.0}, "RPBE against r²SCAN+rVV10": {"on_each_member's_sign": {"agree": 2, "disagree": 0}, "on_each_pair's_order": {"agree": 1, "disagree": 0}, "mean_difference": 0.04, "mean_absolute_difference_as_percent_of_the_mean_size": 32.0, "mean_absolute_difference_in_changes_between_members_as_percent_of_their_mean_size": 11.8}}}, {"quantity": "the largest rise on the whole way from the reactants to the products, any desorption included, in eV", "methods_and_checks": [{"for": ["at neighbouring atoms of two dimers in one row (bare Si and bare Si)"], "about": "Plane-wave PAW DFT on slabs in the DFT code, with no zero-point terms. A learned potential proposed the structures, r²SCAN+rVV10 converged them, and any other method is a single point on those. This sort of step missed our check against measurements. Against 3 measured activation energies of hydrides' and HCl's sticking on Si(001) and Ge(001), with zero-point terms added and the lowest of our mechanisms for each, r²SCAN+rVV10 was off by 0.33 eV on average (98% of their mean size), and too low in each. On the same structures the error was 0.26 eV (77%) in HSE06-D3(BJ), 0.21 eV (62%) in rev-vdW-DF2, 0.19 eV (57%) in RPBE. An apparent activation energy of sticking is only a rough measure of the saddle's energy from the gas. RPBE has no dispersion term, so can put a state that dispersion binds, as it does a large adsorbed molecule, far too high. The methods' agreement is therefore also counted without it."}, {"for": ["at the two atoms of one dimer (bare Si and bare Si)"], "about": "Plane-wave PAW DFT on slabs in the DFT code, with no zero-point terms. A learned potential proposed the structures, r²SCAN+rVV10 converged them, and any other method is a single point on those. This sort of step missed our check against measurements. Against 3 measured activation energies of hydrides' and HCl's sticking on Si(001) and Ge(001), with zero-point terms added and the lowest of our mechanisms for each, r²SCAN+rVV10 was off by 0.33 eV on average (98% of their mean size), and too low in each. On the same structures the error was 0.26 eV (77%) in HSE06-D3(BJ), 0.21 eV (62%) in rev-vdW-DF2, 0.19 eV (57%) in RPBE. An apparent activation energy of sticking is only a rough measure of the saddle's energy from the gas. RPBE has no dispersion term, so can put a state that dispersion binds, as it does a large adsorbed molecule, far too high. The methods' agreement is therefore also counted without it. A value “on a cluster” is a hybrid's on the slab, corrected to the named method on a cluster that is cut from it, and so isn't independent of that hybrid's."}], "members": [{"member": "at neighbouring atoms of two dimers in one row (bare Si and bare Si)", "r²SCAN+rVV10": 0.04, "HSE06-D3(BJ)": 0.1, "rev-vdW-DF2": 0.05, "RPBE": 0.07, "ωB97M-V": 0.16}, {"member": "at the two atoms of one dimer (bare Si and bare Si)", "r²SCAN+rVV10": 0.21, "CCSD(T) on a cluster": 0.36, "HSE06-D3(BJ)": 0.29, "rev-vdW-DF2": 0.22, "RPBE": 0.26, "ωB97M-V on a cluster": 0.38}], "agreement": {"margin": 0.03, "all methods but RPBE and CCSD(T) on a cluster and ωB97M-V on a cluster": {"on_each_member's_sign": {"agree": 2, "disagree": 0}, "on_each_pair's_order": {"agree": 1, "disagree": 0}}, "all methods": {"on_each_member's_sign": {"agree": 2, "disagree": 0}, "on_each_pair's_order": {"agree": 1, "disagree": 0}}, "HSE06-D3(BJ) against r²SCAN+rVV10": {"on_each_member's_sign": {"agree": 2, "disagree": 0}, "on_each_pair's_order": {"agree": 1, "disagree": 0}, "mean_difference": 0.07, "mean_absolute_difference_as_percent_of_the_mean_size": 56.0, "mean_absolute_difference_in_changes_between_members_as_percent_of_their_mean_size": 11.8}, "rev-vdW-DF2 against r²SCAN+rVV10": {"on_each_member's_sign": {"agree": 2, "disagree": 0}, "on_each_pair's_order": {"agree": 1, "disagree": 0}, "mean_difference": 0.01, "mean_absolute_difference_as_percent_of_the_mean_size": 8.0, "mean_absolute_difference_in_changes_between_members_as_percent_of_their_mean_size": 0.0}, "RPBE against r²SCAN+rVV10": {"on_each_member's_sign": {"agree": 2, "disagree": 0}, "on_each_pair's_order": {"agree": 1, "disagree": 0}, "mean_difference": 0.04, "mean_absolute_difference_as_percent_of_the_mean_size": 32.0, "mean_absolute_difference_in_changes_between_members_as_percent_of_their_mean_size": 11.8}}}, {"quantity": "the saddle's energy from the gas, in eV", "methods_and_checks": [{"for": ["at neighbouring atoms of two dimers in one row (bare Si and bare Si)"], "about": "Plane-wave PAW DFT on slabs in the DFT code, with no zero-point terms. A learned potential proposed the structures, r²SCAN+rVV10 converged them, and any other method is a single point on those. This sort of step missed our check against measurements. Against 3 measured activation energies of hydrides' and HCl's sticking on Si(001) and Ge(001), with zero-point terms added and the lowest of our mechanisms for each, r²SCAN+rVV10 was off by 0.33 eV on average (98% of their mean size), and too low in each. On the same structures the error was 0.26 eV (77%) in HSE06-D3(BJ), 0.21 eV (62%) in rev-vdW-DF2, 0.19 eV (57%) in RPBE. An apparent activation energy of sticking is only a rough measure of the saddle's energy from the gas. RPBE has no dispersion term, so can put a state that dispersion binds, as it does a large adsorbed molecule, far too high. The methods' agreement is therefore also counted without it."}, {"for": ["at the two atoms of one dimer (bare Si and bare Si)"], "about": "Plane-wave PAW DFT on slabs in the DFT code, with no zero-point terms. A learned potential proposed the structures, r²SCAN+rVV10 converged them, and any other method is a single point on those. This sort of step missed our check against measurements. Against 3 measured activation energies of hydrides' and HCl's sticking on Si(001) and Ge(001), with zero-point terms added and the lowest of our mechanisms for each, r²SCAN+rVV10 was off by 0.33 eV on average (98% of their mean size), and too low in each. On the same structures the error was 0.26 eV (77%) in HSE06-D3(BJ), 0.21 eV (62%) in rev-vdW-DF2, 0.19 eV (57%) in RPBE. An apparent activation energy of sticking is only a rough measure of the saddle's energy from the gas. RPBE has no dispersion term, so can put a state that dispersion binds, as it does a large adsorbed molecule, far too high. The methods' agreement is therefore also counted without it. A value “on a cluster” is a hybrid's on the slab, corrected to the named method on a cluster that is cut from it, and so isn't independent of that hybrid's."}], "members": [{"member": "at neighbouring atoms of two dimers in one row (bare Si and bare Si)", "r²SCAN+rVV10": -0.65, "HSE06-D3(BJ)": -0.59, "rev-vdW-DF2": -0.75, "RPBE": -0.34, "ωB97M-V": -0.81}, {"member": "at the two atoms of one dimer (bare Si and bare Si)", "r²SCAN+rVV10": -0.57, "CCSD(T) on a cluster": -0.31, "HSE06-D3(BJ)": -0.46, "rev-vdW-DF2": -0.45, "RPBE": -0.09, "ωB97M-V on a cluster": -0.44}], "agreement": {"margin": 0.03, "all methods but RPBE and CCSD(T) on a cluster and ωB97M-V on a cluster": {"on_each_member's_sign": {"agree": 2, "disagree": 0}, "on_each_pair's_order": {"agree": 1, "disagree": 0}}, "all methods": {"on_each_member's_sign": {"agree": 2, "disagree": 0}, "on_each_pair's_order": {"agree": 1, "disagree": 0}}, "HSE06-D3(BJ) against r²SCAN+rVV10": {"on_each_member's_sign": {"agree": 2, "disagree": 0}, "on_each_pair's_order": {"agree": 1, "disagree": 0}, "mean_difference": 0.085, "mean_absolute_difference_as_percent_of_the_mean_size": 13.9, "mean_absolute_difference_in_changes_between_members_as_percent_of_their_mean_size": 62.5}, "rev-vdW-DF2 against r²SCAN+rVV10": {"on_each_member's_sign": {"agree": 2, "disagree": 0}, "on_each_pair's_order": {"agree": 1, "disagree": 0}, "mean_difference": 0.01, "mean_absolute_difference_as_percent_of_the_mean_size": 18.0, "mean_absolute_difference_in_changes_between_members_as_percent_of_their_mean_size": 275.0}, "RPBE against r²SCAN+rVV10": {"on_each_member's_sign": {"agree": 2, "disagree": 0}, "on_each_pair's_order": {"agree": 1, "disagree": 0}, "mean_difference": 0.395, "mean_absolute_difference_as_percent_of_the_mean_size": 64.8, "mean_absolute_difference_in_changes_between_members_as_percent_of_their_mean_size": 212.5}}}, {"quantity": "the adsorption energy, in eV", "methods_and_checks": [{"for": ["at neighbouring atoms of two dimers in one row (bare Si and bare Si)"], "about": "Plane-wave PAW DFT on slabs in the DFT code, with no zero-point terms. A learned potential proposed the structures, r²SCAN+rVV10 converged them, and any other method is a single point on those. This sort of step missed our check against measurements. Against 3 measured activation energies of hydrides' and HCl's sticking on Si(001) and Ge(001), with zero-point terms added and the lowest of our mechanisms for each, r²SCAN+rVV10 was off by 0.33 eV on average (98% of their mean size), and too low in each. On the same structures the error was 0.26 eV (77%) in HSE06-D3(BJ), 0.21 eV (62%) in rev-vdW-DF2, 0.19 eV (57%) in RPBE. An apparent activation energy of sticking is only a rough measure of the saddle's energy from the gas. RPBE has no dispersion term, so can put a state that dispersion binds, as it does a large adsorbed molecule, far too high. The methods' agreement is therefore also counted without it."}, {"for": ["at the two atoms of one dimer (bare Si and bare Si)"], "about": "Plane-wave PAW DFT on slabs in the DFT code, with no zero-point terms. A learned potential proposed the structures, r²SCAN+rVV10 converged them, and any other method is a single point on those. This sort of step missed our check against measurements. Against 3 measured activation energies of hydrides' and HCl's sticking on Si(001) and Ge(001), with zero-point terms added and the lowest of our mechanisms for each, r²SCAN+rVV10 was off by 0.33 eV on average (98% of their mean size), and too low in each. On the same structures the error was 0.26 eV (77%) in HSE06-D3(BJ), 0.21 eV (62%) in rev-vdW-DF2, 0.19 eV (57%) in RPBE. An apparent activation energy of sticking is only a rough measure of the saddle's energy from the gas. RPBE has no dispersion term, so can put a state that dispersion binds, as it does a large adsorbed molecule, far too high. The methods' agreement is therefore also counted without it. A value “on a cluster” is a hybrid's on the slab, corrected to the named method on a cluster that is cut from it, and so isn't independent of that hybrid's."}], "members": [{"member": "at neighbouring atoms of two dimers in one row (bare Si and bare Si)", "r²SCAN+rVV10": -0.7, "HSE06-D3(BJ)": -0.69, "rev-vdW-DF2": -0.8, "RPBE": -0.42, "ωB97M-V": -0.97}, {"member": "at the two atoms of one dimer (bare Si and bare Si)", "r²SCAN+rVV10": -0.78, "CCSD(T) on a cluster": -0.67, "HSE06-D3(BJ)": -0.75, "rev-vdW-DF2": -0.67, "RPBE": -0.35, "ωB97M-V on a cluster": -0.82}], "agreement": {"margin": 0.03, "all methods but RPBE and CCSD(T) on a cluster and ωB97M-V on a cluster": {"on_each_member's_sign": {"agree": 2, "disagree": 0}, "on_each_pair's_order": {"agree": 0, "disagree": 1}}, "all methods": {"on_each_member's_sign": {"agree": 2, "disagree": 0}, "on_each_pair's_order": {"agree": 0, "disagree": 1}}, "HSE06-D3(BJ) against r²SCAN+rVV10": {"on_each_member's_sign": {"agree": 2, "disagree": 0}, "on_each_pair's_order": {"agree": 1, "disagree": 0}, "mean_difference": 0.02, "mean_absolute_difference_as_percent_of_the_mean_size": 2.7, "mean_absolute_difference_in_changes_between_members_as_percent_of_their_mean_size": 25.0}, "rev-vdW-DF2 against r²SCAN+rVV10": {"on_each_member's_sign": {"agree": 2, "disagree": 0}, "on_each_pair's_order": {"agree": 0, "disagree": 1}, "mean_difference": 0.005, "mean_absolute_difference_as_percent_of_the_mean_size": 14.2, "mean_absolute_difference_in_changes_between_members_as_percent_of_their_mean_size": 262.5}, "RPBE against r²SCAN+rVV10": {"on_each_member's_sign": {"agree": 2, "disagree": 0}, "on_each_pair's_order": {"agree": 0, "disagree": 1}, "mean_difference": 0.355, "mean_absolute_difference_as_percent_of_the_mean_size": 48.0, "mean_absolute_difference_in_changes_between_members_as_percent_of_their_mean_size": 187.5}}}, {"quantity": "the reaction energy, in eV", "methods_and_checks": [{"for": ["at neighbouring atoms of two dimers in one row (bare Si and bare Si)"], "about": "Plane-wave PAW DFT on slabs in the DFT code, with no zero-point terms. A learned potential proposed the structures, r²SCAN+rVV10 converged them, and any other method is a single point on those. This sort of step missed our check against measurements. Against 3 measured activation energies of hydrides' and HCl's sticking on Si(001) and Ge(001), with zero-point terms added and the lowest of our mechanisms for each, r²SCAN+rVV10 was off by 0.33 eV on average (98% of their mean size), and too low in each. On the same structures the error was 0.26 eV (77%) in HSE06-D3(BJ), 0.21 eV (62%) in rev-vdW-DF2, 0.19 eV (57%) in RPBE. An apparent activation energy of sticking is only a rough measure of the saddle's energy from the gas. RPBE has no dispersion term, so can put a state that dispersion binds, as it does a large adsorbed molecule, far too high. The methods' agreement is therefore also counted without it."}, {"for": ["at the two atoms of one dimer (bare Si and bare Si)"], "about": "Plane-wave PAW DFT on slabs in the DFT code, with no zero-point terms. A learned potential proposed the structures, r²SCAN+rVV10 converged them, and any other method is a single point on those. This sort of step missed our check against measurements. Against 3 measured activation energies of hydrides' and HCl's sticking on Si(001) and Ge(001), with zero-point terms added and the lowest of our mechanisms for each, r²SCAN+rVV10 was off by 0.33 eV on average (98% of their mean size), and too low in each. On the same structures the error was 0.26 eV (77%) in HSE06-D3(BJ), 0.21 eV (62%) in rev-vdW-DF2, 0.19 eV (57%) in RPBE. An apparent activation energy of sticking is only a rough measure of the saddle's energy from the gas. RPBE has no dispersion term, so can put a state that dispersion binds, as it does a large adsorbed molecule, far too high. The methods' agreement is therefore also counted without it. A value “on a cluster” is a hybrid's on the slab, corrected to the named method on a cluster that is cut from it, and so isn't independent of that hybrid's."}], "members": [{"member": "at neighbouring atoms of two dimers in one row (bare Si and bare Si)", "r²SCAN+rVV10": -2.9, "HSE06-D3(BJ)": -2.78, "rev-vdW-DF2": -2.81, "RPBE": -2.47, "ωB97M-V": -3.23}, {"member": "at the two atoms of one dimer (bare Si and bare Si)", "r²SCAN+rVV10": -2.81, "CCSD(T) on a cluster": -2.71, "HSE06-D3(BJ)": -2.65, "rev-vdW-DF2": -2.54, "RPBE": -2.22, "ωB97M-V on a cluster": -2.83}], "agreement": {"margin": 0.03, "all methods but RPBE and CCSD(T) on a cluster and ωB97M-V on a cluster": {"on_each_member's_sign": {"agree": 2, "disagree": 0}, "on_each_pair's_order": {"agree": 1, "disagree": 0}}, "all methods": {"on_each_member's_sign": {"agree": 2, "disagree": 0}, "on_each_pair's_order": {"agree": 1, "disagree": 0}}, "HSE06-D3(BJ) against r²SCAN+rVV10": {"on_each_member's_sign": {"agree": 2, "disagree": 0}, "on_each_pair's_order": {"agree": 1, "disagree": 0}, "mean_difference": 0.14, "mean_absolute_difference_as_percent_of_the_mean_size": 4.9, "mean_absolute_difference_in_changes_between_members_as_percent_of_their_mean_size": 44.4}, "rev-vdW-DF2 against r²SCAN+rVV10": {"on_each_member's_sign": {"agree": 2, "disagree": 0}, "on_each_pair's_order": {"agree": 1, "disagree": 0}, "mean_difference": 0.18, "mean_absolute_difference_as_percent_of_the_mean_size": 6.3, "mean_absolute_difference_in_changes_between_members_as_percent_of_their_mean_size": 200.0}, "RPBE against r²SCAN+rVV10": {"on_each_member's_sign": {"agree": 2, "disagree": 0}, "on_each_pair's_order": {"agree": 1, "disagree": 0}, "mean_difference": 0.51, "mean_absolute_difference_as_percent_of_the_mean_size": 17.9, "mean_absolute_difference_in_changes_between_members_as_percent_of_their_mean_size": 177.8}}}]}